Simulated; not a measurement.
{"material": "amorphous SiO₂/largely crystalline HfO₂ with an oxide layer of 50% Ba and 50% Yb", "family": "dipole layers between amorphous silica and largely crystalline hafnia", "design": {"dopant": "Ba", "codopant": "Yb", "share": 50}, "added_cations_1e14_per_cm2": {"Ba": 3.63, "Yb": 3.63}, "method": "Learned potentials made this structure. NEP89 quenched the two films, and PET-MAD relaxed them, and then, with every mass set to 25 u, melted the middle of the stack at 5000 K, held it at 3200 K for 4.5 ps, cooled it to 1400 K in 9 ps and then to 100 K, and relaxed it. r²SCAN in VASP at 420 eV (PAW, Γ point, dipole correction) then relaxed it for up to 12 steps, towards 0.12 eV/Å. Atoms tagged 0 stayed where the potentials put them, and those tagged 2 moved as one body. A threshold shift is the vacuum step of a blank, which is the same stack with a layer of HfO₂, less this stack's. The learned potential is poor for open 4f shells, so it melted Lu in place of Yb, and only the DFT relaxation tells the two apart. There Yb is trivalent, with its 4f electrons held in the core, so their levels are left out of the gap. Our DFT code has no PAW file of Eu, Gd or Yb with 4f in the core, so VASP calculated these cells. The undoped ones are our DFT code's.", "check_against_measurements": "This method missed its check: for six elements, differences between mean shifts were 0.32 V off, where 0.25 was allowed and predicting no change gives 0.44. That supports a large change's direction, and not its size. The other quantities are unchecked. No measured shift was compared for Ba. No measured shift was compared for Yb.", "limits": "There is no silicon channel, gate metal or fixed charge, and the layer was put at the interface by hand. The potentials have no explicit long-range electrostatics. PET-MAD's energies favour large dipoles more than r²SCAN's do, so it probably exaggerates differences between layers. The slab's free faces can set its gap. The melt's height is fixed by an assumed volume for each oxide, which the added thickness mostly repeats.", "note": "This is one small glass. Its step scatters from glass to glass by 0.6 to 1.2 V, depending on the layer, so only the mean of many is a prediction. A state's shares are of its weight inside VASP's PAW spheres, and another division would give other shares.", "zero_of_the_shifts": "The blank only adds HfO₂ to HfO₂, which should shift nothing, yet its vacuum step lies 0.26 ± 0.05 V from that of the stack with no layer, for an unknown cause. So the zero of these shifts is unsure by about that much, and those from the blank were mostly more negative than the measured ones.", "threshold_shift_of_all_cells_V": {"mean": -0.922, "standard_error": 0.08, "cells": 127, "mean_from_the_stack_with_no_layer": -0.654}, "r2SCAN": {"vacuum_step_hafnia_less_silica_eV": -2.494, "slab_gap_eV": 2.677, "highest_filled_state_shares": {"Si": 0.02, "O": 0.96, "Hf": 0.0, "Ba": 0.01, "Yb": 0.02}, "lowest_empty_state_shares": {"Si": 0.0, "O": 0.15, "Hf": 0.85, "Ba": 0.0, "Yb": 0.0}, "threshold_shift_V": 0.7, "largest_force_left_eV_per_angstrom": 0.363, "dopants": {"Ba": {"effective_coordination_number": 4.91, "oxygen_bond_angstrom": 2.7, "share_of_its_oxygens_on_Si": 0.78, "share_of_its_oxygens_on_Hf": 0.33}, "Yb": {"effective_coordination_number": 5.26, "oxygen_bond_angstrom": 2.2, "share_of_its_oxygens_on_Si": 0.7, "share_of_its_oxygens_on_Hf": 0.3}}, "Si_O_Si_bridges": 40, "oxygens_on_one_Si": 16, "O_O_bonds": 0}, "structure_from_the_learned_potentials": {"cell_angstrom": [10.5, 10.5, 29.0], "elements": "Si O O Si O O Si O O O O O O O O O O O Si Si O Si O O O O Si Si O O Si O O Si Si O Si O Si Si O O O O Si Si O O O O O O O Si Si O O O Si Si Si O O Si O O O Si O O O Si O O O O Hf O O O O Hf O O O O Hf O O O O O O Hf O Hf O O Hf O O O O Hf Hf Hf Hf Hf O Hf Hf Hf Hf O Hf Hf Hf O Hf O O O O Hf O Hf O O O O O O O O O O Hf O O Hf O Hf O O O O O O O O Ba O Yb Yb O Ba Ba Ba Yb O O Yb", "tags": "001001101000110110010000100110111011001001111000011011011100100101110101111211211112112222121222212212221121211121221122111221112212122211222112111111111111111111", "positions_angstrom": [[9.808, 4.388, 5.85], [6.827, 3.411, 7.644], [9.437, 6.827, 11.948], [0.954, 9.727, 6.298], [6.502, 7.398, 5.302], [4.91, 6.654, 9.733], [2.945, 4.479, 9.028], [2.878, 5.903, 8.206], [8.519, 7.384, 9.681], [0.759, 0.532, 5.312], [5.803, 4.938, 5.854], [9.678, 7.114, 7.306], [5.228, 5.77, 12.164], [5.816, 1.097, 13.474], [9.866, 4.404, 7.465], [3.063, 8.36, 9.033], [2.251, 9.864, 11.173], [4.779, 7.23, 7.139], [6.358, 0.833, 6.286], [9.219, 0.979, 10.997], [8.28, 4.0, 5.456], [10.03, 7.358, 5.742], [0.396, 3.266, 5.357], [7.738, 0.859, 7.184], [6.658, 4.124, 10.053], [0.888, 8.255, 5.616], [6.811, 3.658, 6.048], [10.014, 7.02, 10.49], [2.961, 7.258, 11.42], [4.859, 0.7, 7.002], [10.428, 4.268, 8.961], [2.828, 3.155, 16.652], [7.826, 1.908, 11.203], [3.263, 0.778, 7.436], [5.806, 3.28, 8.902], [3.237, 4.798, 10.612], [3.914, 7.117, 8.482], [10.159, 9.804, 7.32], [4.47, 0.908, 10.23], [6.037, 6.415, 6.497], [4.265, 3.652, 8.463], [6.798, 8.134, 12.813], [5.661, 1.817, 9.522], [1.49, 3.74, 8.932], [4.097, 6.13, 11.1], [0.844, 1.93, 6.162], [7.196, 6.24, 7.656], [6.655, 10.052, 5.304], [10.175, 5.834, 5.176], [10.452, 1.725, 11.673], [0.032, 5.659, 9.776], [2.39, 1.992, 6.725], [0.676, 8.08, 10.249], [4.229, 1.26, 13.151], [7.415, 8.677, 5.699], [8.82, 10.162, 11.852], [9.286, 3.45, 9.783], [3.321, 0.877, 9.053], [9.21, 0.554, 7.831], [8.287, 7.394, 8.074], [6.194, 7.876, 14.313], [6.299, 2.237, 5.441], [8.869, 8.301, 5.054], [2.273, 8.469, 10.487], [10.222, 1.77, 7.362], [8.202, 4.46, 12.052], [5.287, 10.107, 10.692], [7.993, 3.479, 10.806], [7.6, 8.695, 7.341], [9.17, 0.517, 9.425], [2.43, 9.941, 6.966], [2.518, 1.979, 15.496], [4.479, 5.146, 18.327], [1.306, 5.608, 18.106], [6.306, 5.359, 20.289], [6.254, 8.995, 23.934], [1.14, 6.714, 16.226], [8.312, 8.134, 17.934], [2.756, 8.997, 23.936], [4.651, 7.418, 14.322], [9.865, 5.524, 20.101], [9.781, 4.488, 18.396], [0.71, 3.139, 18.829], [4.501, 6.592, 21.932], [6.13, 9.267, 15.172], [0.834, 0.231, 18.265], [4.499, 2.594, 23.508], [9.752, 6.556, 23.893], [1.003, 9.316, 22.123], [2.752, 3.742, 23.946], [2.613, 8.104, 16.338], [6.25, 1.301, 23.879], [8.221, 0.36, 18.142], [2.753, 10.432, 22.403], [0.995, 1.346, 21.923], [6.255, 10.432, 22.406], [4.498, 1.341, 21.922], [1.854, 5.574, 14.892], [9.754, 10.436, 22.409], [9.754, 8.999, 23.941], [2.664, 5.359, 20.287], [4.504, 9.314, 22.117], [8.003, 1.345, 21.927], [4.504, 7.848, 23.513], [7.831, 7.023, 19.781], [7.822, 1.39, 19.745], [1.0, 2.594, 23.513], [9.691, 9.484, 18.666], [6.247, 3.743, 23.936], [2.684, 4.064, 18.439], [8.505, 6.863, 16.393], [6.398, 4.182, 18.378], [8.005, 7.848, 23.513], [6.325, 0.147, 20.356], [6.251, 5.182, 22.412], [2.751, 5.183, 22.418], [1.071, 6.904, 19.79], [8.331, 3.2, 18.902], [1.003, 7.85, 23.518], [9.751, 1.303, 23.884], [2.925, 7.828, 19.518], [2.687, 0.057, 20.262], [0.674, 8.113, 18.17], [9.753, 5.186, 22.419], [8.006, 6.594, 21.931], [1.182, 1.419, 19.809], [9.737, 0.469, 20.261], [4.503, 10.388, 18.127], [8.003, 4.068, 22.126], [8.007, 9.317, 22.12], [9.619, 8.133, 20.18], [2.753, 6.555, 23.889], [6.054, 7.83, 19.628], [2.749, 1.301, 23.874], [1.002, 4.069, 22.131], [6.256, 6.552, 23.884], [4.512, 6.61, 19.85], [5.948, 2.337, 19.101], [4.498, 4.065, 22.121], [8.001, 2.596, 23.513], [9.75, 3.745, 23.945], [4.55, 0.954, 19.73], [3.669, 2.37, 14.272], [0.999, 6.597, 21.935], [6.263, 3.721, 16.546], [1.114, 2.072, 14.744], [3.471, 10.378, 13.49], [3.973, 1.724, 11.598], [9.804, 5.314, 16.544], [10.041, 7.739, 15.555], [0.409, 3.987, 13.103], [7.867, 5.679, 18.18], [6.742, 10.223, 12.149], [3.919, 9.244, 15.131], [7.089, 6.7, 15.022], [6.265, 1.104, 16.333], [4.505, 4.923, 14.813], [0.768, 10.225, 13.115], [7.293, 6.358, 11.605], [3.06, 2.448, 19.539], [2.925, 0.515, 16.104], [2.556, 9.46, 18.013]]}, "structure_after_r2SCAN": {"cell_angstrom": [10.5, 10.5, 29.0], "elements": "Si O O Si O O Si O O O O O O O O O O O Si Si O Si O O O O Si Si O O Si O O Si Si O Si O Si Si O O O O Si Si O O O O O O O Si Si O O O Si Si Si O O Si O O O Si O O O Si O O O O Hf O O O O Hf O O O O Hf O O O O O O Hf O Hf O O Hf O O O O Hf Hf Hf Hf Hf O Hf Hf Hf Hf O Hf Hf Hf O Hf O O O O Hf O Hf O O O O O O O O O O Hf O O Hf O Hf O O O O O O O O Ba O Yb Yb O Ba Ba Ba Yb O O Yb", "tags": "001001101000110110010000100110111011001001111000011011011100100101110101111211211112112222121222212212221121211121221122111221112212122211222112111111111111111111", "positions_angstrom": [[9.808, 4.388, 5.85], [6.827, 3.411, 7.644], [9.399, 6.722, 11.931], [0.954, 9.727, 6.298], [6.502, 7.398, 5.302], [4.914, 6.611, 9.721], [2.933, 4.468, 9.01], [2.878, 5.903, 8.206], [8.537, 7.347, 9.672], [0.759, 0.532, 5.312], [5.803, 4.938, 5.854], [9.678, 7.114, 7.306], [5.203, 5.703, 12.144], [5.809, 1.412, 13.332], [9.866, 4.404, 7.465], [3.077, 8.361, 9.047], [2.234, 9.842, 11.192], [4.779, 7.23, 7.139], [6.358, 0.833, 6.286], [9.208, 0.886, 10.998], [8.28, 4.0, 5.456], [10.03, 7.358, 5.742], [0.396, 3.266, 5.357], [7.738, 0.859, 7.184], [6.662, 4.093, 10.059], [0.888, 8.255, 5.616], [6.811, 3.658, 6.048], [10.013, 6.972, 10.495], [2.979, 7.246, 11.416], [4.859, 0.7, 7.002], [10.421, 4.224, 8.95], [2.728, 3.204, 16.406], [7.811, 1.82, 11.174], [3.263, 0.778, 7.436], [5.803, 3.268, 8.887], [3.205, 4.788, 10.6], [3.914, 7.117, 8.482], [10.159, 9.804, 7.32], [4.462, 0.917, 10.191], [6.037, 6.415, 6.497], [4.265, 3.652, 8.463], [6.701, 8.033, 12.456], [5.667, 1.798, 9.477], [1.486, 3.715, 8.909], [4.085, 6.104, 11.078], [0.844, 1.93, 6.162], [7.196, 6.24, 7.656], [6.655, 10.052, 5.304], [10.175, 5.834, 5.176], [10.445, 1.66, 11.633], [0.022, 5.594, 9.802], [2.39, 1.992, 6.725], [0.688, 8.014, 10.257], [4.21, 1.372, 13.02], [7.415, 8.677, 5.699], [8.8, 10.113, 11.917], [9.277, 3.393, 9.761], [3.303, 0.869, 9.043], [9.21, 0.554, 7.831], [8.287, 7.394, 8.074], [6.245, 7.902, 14.003], [6.299, 2.237, 5.441], [8.869, 8.301, 5.054], [2.273, 8.456, 10.494], [10.222, 1.77, 7.362], [8.192, 4.35, 12.045], [5.263, 10.141, 10.727], [7.989, 3.385, 10.789], [7.6, 8.695, 7.341], [9.155, 0.442, 9.426], [2.43, 9.941, 6.966], [2.332, 2.034, 15.283], [4.456, 5.152, 17.977], [1.281, 5.644, 17.757], [6.283, 5.366, 19.896], [6.226, 9.021, 23.517], [1.171, 6.769, 15.885], [8.3, 8.134, 17.582], [2.728, 9.023, 23.519], [4.73, 7.544, 14.351], [9.817, 5.558, 19.711], [9.759, 4.504, 18.018], [0.683, 3.204, 18.566], [4.473, 6.618, 21.514], [6.397, 9.443, 14.576], [0.73, 0.286, 17.91], [4.471, 2.62, 23.091], [9.724, 6.582, 23.476], [0.975, 9.342, 21.706], [2.725, 3.768, 23.528], [2.63, 8.158, 16.032], [6.222, 1.327, 23.462], [8.212, 0.374, 17.773], [2.725, 10.458, 21.985], [0.967, 1.372, 21.506], [6.227, 10.458, 21.989], [4.471, 1.367, 21.505], [1.856, 5.635, 14.562], [9.726, 10.462, 21.992], [9.726, 9.025, 23.523], [2.647, 5.382, 19.92], [4.476, 9.34, 21.7], [7.975, 1.371, 21.509], [4.476, 7.874, 23.095], [7.833, 7.028, 19.385], [7.784, 1.408, 19.352], [0.972, 2.62, 23.096], [9.644, 9.5, 18.321], [6.22, 3.769, 23.518], [2.651, 4.096, 18.143], [8.554, 6.882, 16.032], [6.38, 4.207, 18.026], [7.978, 7.874, 23.096], [6.28, 0.173, 19.945], [6.223, 5.208, 21.994], [2.724, 5.209, 22.001], [1.059, 6.928, 19.408], [8.305, 3.21, 18.525], [0.976, 7.876, 23.1], [9.723, 1.329, 23.466], [2.903, 7.831, 19.136], [2.674, 0.065, 19.827], [0.647, 8.156, 17.84], [9.725, 5.212, 22.002], [7.978, 6.62, 21.513], [1.158, 1.449, 19.423], [9.691, 0.482, 19.894], [4.477, 10.362, 17.601], [7.976, 4.094, 21.708], [7.979, 9.343, 21.703], [9.58, 8.164, 19.829], [2.725, 6.581, 23.472], [6.046, 7.825, 19.242], [2.721, 1.327, 23.456], [0.974, 4.095, 21.714], [6.228, 6.578, 23.466], [4.498, 6.644, 19.448], [5.933, 2.322, 18.649], [4.47, 4.091, 21.703], [7.973, 2.622, 23.095], [9.722, 3.771, 23.528], [4.539, 0.928, 19.229], [3.461, 2.423, 14.069], [0.971, 6.623, 21.518], [6.302, 3.821, 16.183], [0.887, 2.181, 14.629], [3.681, 10.397, 13.417], [3.892, 1.792, 11.48], [9.825, 5.34, 16.186], [10.077, 7.813, 15.255], [0.358, 4.032, 12.849], [7.87, 5.683, 17.799], [6.695, 10.223, 12.221], [4.117, 9.426, 15.131], [7.161, 6.73, 14.681], [6.739, 1.354, 15.768], [4.435, 4.97, 14.578], [0.82, 10.225, 13.142], [7.273, 6.22, 11.464], [3.045, 2.43, 19.152], [2.64, 0.534, 15.848], [2.431, 9.518, 17.655]]}, "run_times": ["melt and quench of 2 cells with the learned potential PET-MAD, 64 runs (162 atoms): 2,030 to 5,521 s each on 4 vCPUs (AMD EPYC, Intel Xeon).", "r²SCAN relaxation in VASP, 128 runs (162 atoms): 865 to 6,816 s each on 16 vCPUs (AMD EPYC, Intel Xeon).", "HSE06 single point in VASP, 4 runs (162 atoms): 1,138 to 2,024 s each on 16 vCPUs (AMD EPYC, Intel Xeon)."]}